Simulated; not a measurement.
{"formula": "YbAg", "space_group": "Pnma", "property": "electric field gradients and quadrupole couplings", "method": {"name": "r²SCAN", "program": "dft", "known_error": "In our tests on 74 crystals, 83 quadrupole couplings of various elements lay typically 10% from the measured ones, and within 25% four times in five, though small ones can be far off."}, "notes": ["The gradients are for atoms at rest. Vzz is the tensor's principal value of largest size.", "Spin–orbit coupling is left out, which can move the gradients at and beside Yb. In our tests it moved some heavy elements' by next to nothing, and Bi's in Bi₂Se₃ by over half.", "The remaining notes are on the crystal's structure and ground state.", "r²SCAN binds trivalent Yb too weakly, by about 0.6 eV for each Yb atom beyond its usual error, and divalent YbCl₂ by 0.4, in our tests against measurement. It also puts Yb's filled 4f levels too high, which narrows the gap of a compound of divalent Yb or closes it."], "caution": "The crystal's structure or ground state is in some doubt; see the notes after the results.", "values": {"sites": {"Yb": {"Vzz_1e21_V_per_m2": null}, "Ag": {"Vzz_1e21_V_per_m2": 5.02, "asymmetry": 0.71, "Vzz_axis": "at 88° to its shortest bond (to Ag)"}}}, "structure": {"cell": {"a": 7.412, "b": 4.622, "c": 5.884}, "sites": [["Yb", "4c", 0.1796, 0.25, 0.137], ["Ag", "4c", 0.038, 0.25, 0.6379]], "relaxed_in": "r²SCAN", "starting_structure": "a calculated one from the Materials Project"}, "ground_state": {"method": "r²SCAN", "program": "dft", "energy_above_hull_meV_per_atom": 0, "magnetic_order": "none"}, "notes_on_the_results": {"notes": ["In 10²¹ V/m², Vzz comes out as +6.65 (asymmetry 0.71) at Yb. That isn't given as a value, since the f shell may be partly filled, and this calculation can't be relied on for which of its orbitals are filled.", "By Löwdin's projections, Ag's d orbitals hold 9.76 electrons, and dxy + dx²−y² − (dxz + dyz)/2 − dz² is −0.01, with z along the axis of Vzz. These counts move charge from anions to cations, so they compare only between sites with like neighbours, and to about 0.03 electron. A positive imbalance makes Vzz more positive, but uneven p orbitals, which aren't counted, often outweigh it.", "The remaining notes are on the crystal's structure and ground state.", "Spin–orbit coupling takes the ground state's density of states at the Fermi level from 0.79 to 2.45 per eV per atom. So large a change may come from a sharp peak, and is then unreliable."]}, "run_times": {"this_property": ["r²SCAN single point with electric field gradients, 2 runs (8 atoms): 25 s (960 k-points) and 40 s (1,920 k-points) on 16 vCPUs (AMD EPYC).", "r²SCAN single point (8 atoms, 480 k-points): 64 s on 4 vCPUs (AMD EPYC).", "Together these used 22 vCPU-minutes."]}}